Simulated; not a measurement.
{"formula": "RbOH", "space_group": "Cmc2_1", "property": "dielectric response", "method": {"name": "r²SCAN perturbation theory, at 0 K", "program": "dft"}, "notes": ["Harmonic stretches of bonds to H lie several per cent above the real ones.", "Any group that turns in the real crystal, and would add to the static permittivity, is held here in one orientation.", "The indices and the reflectance, at normal incidence, hold well below the gap and above the vibrations, and the polarisability is by Clausius and Mossotti's relation. A single permittivity is a mean over directions, and the single index and the reflectance follow from the mean electronic permittivity. The principal indices are listed lowest first, and the birefringence is their spread.", "Tensors have x along a and y in the plane of a and b, and a Born tensor is that of the atom at its site's listed position, with a row for each direction of the field.", "The listed frequencies are harmonic, at Γ and transverse, with each degenerate set given once. Stability away from Γ wasn't calculated.", "The static permittivity is for a cell that keeps its shape, so it leaves out any part from a piezoelectric strain.", "The remaining notes are on the crystal's structure and ground state.", "The gap in r²SCAN is typically 20 to 30% too narrow, by our tests."], "structure": {"cell": {"a": 4.121, "b": 10.845, "c": 4.217}, "sites": [["Rb", "4a", 0, 0.1381, 0], ["O", "4a", 0, 0.3995, 0.0232], ["H", "4a", 0, 0.4656, 0.8678]], "relaxed_in": "r²SCAN", "starting_structure": "a calculated one from the Materials Project"}, "values": {"static_permittivity": 8.55, "electronic_permittivity": 2.47, "ionic_permittivity": 6.08, "refractive_index": 1.57, "principal_refractive_indices": [1.571, 1.572, 1.577], "birefringence": 0.006, "reflectance_below_the_gap": 0.05, "electronic_polarisability_Å3_per_formula_unit": 3.71, "static_permittivity_tensor": [[8.76, 0, 0], [0, 8.11, 0], [0, 0, 8.79]], "electronic_permittivity_tensor": [[2.47, 0, 0], [0, 2.47, 0], [0, 0, 2.49]], "born_charges_e": [{"site": "Rb", "mean": 1.19, "tensor": [[1.19, 0, 0], [0, 1.19, 0.04], [0, 0, 1.18]]}, {"site": "O", "mean": -1.54, "tensor": [[-1.44, 0, 0], [0, -1.55, -0.06], [0, -0.07, -1.64]]}, {"site": "H", "mean": 0.35, "tensor": [[0.25, 0, 0], [0, 0.35, -0.15], [0, -0.17, 0.46]]}], "infrared_active_frequencies_cm-1": [80, 105, 143, 146, 146, 199, 215, 696, 847, 968, 3561, 3602], "permittivity_that_each_adds": [0.0, 0.04, 1.95, 1.87, 2.06, 0.05, 0.0, 0.05, 0.04, 0.01, 0.01, 0.0], "other_optical_frequencies_cm-1": [58, 120, 785], "highest_polar_longitudinal_frequency_cm-1": 3612}, "ground_state": {"method": "r²SCAN", "program": "dft", "energy_above_hull_meV_per_atom": 0, "magnetic_order": "none"}, "notes_on_the_results": {"notes": ["Of the 6.08 that the ions add to the mean permittivity, 2.06 comes from the vibration at 146 cm⁻¹ (kinetic energy 83% O and 16% Rb), 1.95 from that at 143 cm⁻¹ (80% O and 17% Rb) and 1.87 from that at 146 cm⁻¹ (82% O and 16% Rb). The polar vibrations' mean frequency, weighted by what each adds and taken over inverse squares, is 146 cm⁻¹.", "The lowest optical vibration's kinetic energy is 73% Rb and 27% O, and the highest one's 94% H."], "on_the_method": {"known_error": "In our tests against measurements, in r²SCAN, electronic permittivities of main-group and closed-shell compounds were typically 4% too high (65 crystals), and static ones under 20 were 4% off (85, mostly measured at room temperature), but no tested crystal was molecular or hydrogen-bonded."}}, "run_times": {"this_property": ["r²SCAN DFPT Γ-point phonons, permittivity and Born charges with their ground state (6 atoms, 120 k-points, further k-points of its own for the field's response): 11 s on 16 vCPUs (AMD EPYC)."]}}